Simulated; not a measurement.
{"formula": "SrCu2GeSe4", "space_group": "Ama2", "property": "point defect", "of": {"defect": "La on Sr's site"}, "method": {"name": "HSE06 supercell at one k-point, with the atoms held where r²SCAN left them after a search in PBEsol, and corrected for its size", "program": "VASP 6.6.1, with our DFT code for the band gap and the permittivities, and pydefect 0.10.1 for the correction"}, "notes": ["Charges from +1 to −1 were calculated, in a supercell of 48 atoms whose images lie 10.8 Å apart. There, at one mean-value k-point, away from Γ, VASP relaxed eleven defect structures with PBEsol, and then, with r²SCAN, the best at each charge that the defect held. A relaxation stops, often at its first step in the second functional, once it is predicted to gain under 4 meV more in the first or 8 meV in the second, and that gain is counted. One that runs out of steps may have up to 50 meV left. The size correction (after Kumagai and Oba) uses a static permittivity of 11.5 to 12.7 by axis.", "This La has its usual valence at a charge of +1, so at −1 the last electrons may be trapped on the host's atoms beside it. Only the nearest neighbours are listed, so longer bonds may be left out.", "The remaining notes are on the crystal's structure and ground state.", "r²SCAN puts Cu's and Ag's filled d levels too high, so such a compound's gap is typically 0.6 to 1.1 eV too narrow, and can close."], "caution": "Some of these results are doubtful; see the notes after them.", "values": {"host_band_gap_eV": 1.7, "stable_charges": [1, -1], "further_charges_may_be_stable": true, "transition_levels": [{"charges": "+1/-1", "above_valence_band_eV": 1.62, "below_conduction_band_eV": 0.08}]}, "structure": {"cell": {"a": 10.763, "b": 10.816, "c": 6.57}, "sites": [["Sr", "4a", 0, 0, 0], ["Cu", "8c", 0.1301, 0.2189, 0.4054], ["Ge", "4b", 0.25, 0.3536, 0.903], ["Se", "4b", 0.25, 0.0522, 0.2451], ["Se", "4b", 0.25, 0.3934, 0.2587], ["Se", "8c", 0.0765, 0.2471, 0.7589]], "relaxed_in": "r²SCAN", "starting_structure": "a calculated one from the Materials Project"}, "ground_state": {"method": "r²SCAN", "program": "our DFT code", "energy_above_hull_meV_per_atom": 12, "magnetic_order": "none"}, "notes_on_the_results": {"notes": ["VASP then ran HSE06 on two of the defect's structures and on the perfect cell, with the atoms held. Those are the states that were stable in r²SCAN or might become so, with any other spin that lay lowest in PBEsol but that neither of the two could hold, and the hybrid hasn't tested any other charge. The valence-band top is the perfect cell's highest level, moved by r²SCAN's step from its k-point to the true top, and the gap of 1.7 eV is HSE06's by our DFT code.", "As the Fermi level rises through the gap, the defect's charge goes from +1 to −1. (+1/−1) lies 1.62 eV above the valence-band top and 0.08 eV below the conduction-band bottom. It takes more than one electron at once, but there the charge 0 lies 0.03 eV higher by a hydrogen-like estimate, so near that a negative U isn't shown.", "Counting from the valence-band top, the study from r²SCAN's energies, in the same gap, has (+1/−1) at 1.53 eV.", "At a charge of +1, it has 8 Se at 3.12 to 3.33 Å and 4 Cu at 3.40 to 3.80 Å, where Sr had 8 Se at 3.19 to 3.33 Å and 4 Cu at 3.40 to 3.83 Å. At a charge of −1, it has 7 Se at 2.94 to 3.28 Å and 4 Cu at 3.36 to 3.77 Å, where Sr had 8 Se at 3.19 to 3.33 Å and 4 Cu at 3.40 to 3.83 Å (of which 1 Se is now 3.60 Å away), and lies 0.3 Å off the site, and one Ge atom has moved 0.8 Å away from the defect's site.", "Where La has a partly filled d or f shell, its levels are less sure, since its structures and spins come from semilocal functionals, and a hybrid too can misplace such a shell. At a charge of −1 the extra electrons spread widely from each of the search's usual starting structures that settled in PBEsol, whose conduction band lies too low. So four distorted starting structures were relaxed again at a k-point where that band lies 0.31 eV higher. The lowest structure that kept those electrons localised was relaxed in r²SCAN at the usual k-point, and kept them there too.", "The level (+1/−1) lies so near the conduction-band bottom that the charge −1 may not be stable."], "on_the_method": {"known_error": "Twenty donors' levels were 0.13 eV from measured ones on average, but the eight deeper than 0.1 eV were 0.3 off and the worst 1.2."}}, "run_times": {"this_property": ["Our DFT code, r²SCAN single point (16 atoms, 32 k-points): 11 s on 4 vCPUs (Intel Xeon 6975P-C).", "Our DFT code, HSE06 single point with band energies (16 atoms, 63 k-points, bands at 3 k-points): 6.8 min on 16 vCPUs (Intel Xeon).", "Our DFT code, r²SCAN single point with band energies (16 atoms, 63 k-points, bands at 4 k-points): 29 s on 4 vCPUs (Intel Xeon).", "Our DFT code, r²SCAN DFPT Γ-point phonons, permittivity and Born charges with their ground state (16 atoms, 75 k-points, 320-point k-mesh for the density and further k-points of its own for the field's response): 8.2 min on 16 vCPUs (AMD EPYC).", "pydefect, finite-size charge corrections, 13 runs: 2 to 3 s each on 4 vCPUs, summing to 31 s.", "Its runs, timed or not, include those on the perfect crystal, and the semilocal search for the defect's structures."]}}